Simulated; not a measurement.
{"material": "amorphous SiO₂/largely crystalline HfO₂ with an oxide layer of 50% B and 50% Mg", "family": "dipole layers between amorphous silica and largely crystalline hafnia", "design": {"dopant": "Mg", "codopant": "B", "share": 50}, "added_cations_1e14_per_cm2": {"B": 3.63, "Mg": 3.63}, "method": "Learned potentials made this structure. NEP89 quenched the two films, and PET-MAD relaxed them, and then, with every mass set to 25 u, melted the middle of the stack at 5000 K, held it at 3200 K for 4.5 ps, cooled it to 1400 K in 9 ps and then to 100 K, and relaxed it. r²SCAN at 500 eV (PAW, Γ point, dipole correction) then relaxed it for up to 12 steps, towards 0.12 eV/Å. Atoms tagged 0 stayed where the potentials put them, and those tagged 2 moved as one body. The undoped stacks' and crystalline oxides' values were calculated beforehand in the DFT code, with the same PAW files. A threshold shift is the vacuum step of a blank, which is the same stack with a layer of HfO₂, less this stack's.", "check_against_measurements": "This method missed its check: for six elements, differences between mean shifts were 0.32 V off, where 0.25 was allowed and predicting no change gives 0.44. That supports a large change's direction, and not its size. The other quantities are unchecked.", "limits": "There is no silicon channel, gate metal or fixed charge, and the layer was put at the interface by hand. The potentials have no explicit long-range electrostatics. PET-MAD's energies favour large dipoles more than r²SCAN's do, so it probably exaggerates differences between layers. The slab's free faces can set its gap. The melt's height is fixed by an assumed volume for each oxide, which the added thickness mostly repeats.", "note": "This is one small glass. Its step scatters from glass to glass by 0.6 to 1.2 V, depending on the layer, so only the mean of many is a prediction. A state's shares are as the DFT code divides it among the atoms, and another division would give other shares.", "zero_of_the_shifts": "The blank only adds HfO₂ to HfO₂, which should shift nothing, yet its vacuum step lies 0.26 ± 0.05 V from that of the stack with no layer, for an unknown cause. So the zero of these shifts is unsure by about that much, and those from the blank were mostly more negative than the measured ones. This layer's mean shift is negative from the blank and positive from the stack with no layer, so the calculation doesn't show which way it moves a threshold.", "threshold_shift_of_all_cells_V": {"mean": -0.23, "standard_error": 0.079, "cells": 127, "mean_from_the_stack_with_no_layer": 0.039}, "r2SCAN": {"vacuum_step_hafnia_less_silica_eV": -2.066, "slab_gap_eV": 3.905, "highest_filled_state_shares": {"Si": 0.05, "O": 0.94, "Hf": 0.0, "Mg": 0.02, "B": 0.0}, "lowest_empty_state_shares": {"Si": 0.0, "O": 0.4, "Hf": 0.6, "Mg": 0.0, "B": 0.0}, "threshold_shift_V": 0.2, "largest_force_left_eV_per_angstrom": 0.108, "dopants": {"B": {"effective_coordination_number": 2.67, "oxygen_bond_angstrom": 1.34, "share_of_its_oxygens_on_Si": 0.36, "share_of_its_oxygens_on_Hf": 0.55}, "Mg": {"effective_coordination_number": 4.25, "oxygen_bond_angstrom": 2.047, "share_of_its_oxygens_on_Si": 0.4, "share_of_its_oxygens_on_Hf": 0.53}}, "Si_O_Si_bridges": 39, "oxygens_on_one_Si": 19, "O_O_bonds": 0}, "structure_from_the_learned_potentials": {"cell_angstrom": [10.5, 10.5, 28.0], "elements": "Si O O O O Si O Si O O O O O O O O Si O O O O Si Si O Si Si Si Si O O O O O O O O O Si O O O Si Si O O O Si O Si Si Si Si O O Si O O O O O O O Si Si O O Si Si O Si O O O O O O O Hf O O O O O O Hf Hf Hf Hf Hf Hf Hf O O Hf Hf Hf Hf Hf Hf Hf Hf Hf Hf O O O O O Hf O O O Hf O O Hf O O O O O O O O O O O O O Hf O O Hf O O O O O Hf O O O O O O Mg Mg B O B O B O Mg O O O O O Mg O B", "tags": "000001100110010111111111100010001000000110111110011101001001010011111110221112121112121112222121111112212212211121221112221222122211222211122112111111111111111111", "positions_angstrom": [[9.438, 1.567, 7.15], [3.667, 6.087, 7.309], [10.252, 8.343, 5.529], [7.912, 2.169, 7.302], [0.241, 3.894, 8.431], [4.521, 1.234, 15.982], [3.391, 0.88, 17.092], [0.986, 3.529, 7.057], [6.335, 0.138, 7.064], [6.669, 5.448, 11.194], [6.005, 0.094, 11.134], [3.45, 8.221, 8.832], [4.907, 9.695, 5.172], [1.554, 2.224, 10.309], [9.073, 8.654, 8.028], [3.01, 4.183, 11.466], [0.271, 9.189, 11.537], [6.503, 2.76, 11.22], [10.379, 4.853, 10.919], [5.439, 2.411, 16.706], [4.816, 9.44, 13.372], [6.355, 6.846, 10.456], [3.402, 4.861, 15.898], [1.696, 8.809, 12.086], [9.758, 4.752, 9.406], [6.342, 1.71, 7.419], [2.511, 9.424, 8.242], [1.383, 8.343, 5.733], [3.803, 1.64, 14.621], [2.467, 2.821, 7.18], [5.47, 8.047, 7.113], [5.261, 2.635, 6.603], [8.814, 3.868, 15.608], [9.355, 0.16, 6.369], [1.267, 4.969, 6.383], [10.402, 2.577, 6.294], [9.43, 6.233, 8.769], [3.481, 10.419, 5.584], [10.253, 1.352, 8.544], [1.838, 10.34, 9.327], [5.441, 6.465, 9.187], [2.72, 5.62, 6.063], [6.176, 2.128, 18.237], [8.303, 4.016, 9.633], [5.841, 1.727, 8.975], [5.537, 7.917, 11.361], [2.736, 2.635, 11.354], [7.583, 8.795, 5.784], [6.082, 9.27, 6.249], [5.594, 1.587, 10.564], [5.813, 9.319, 12.107], [9.136, 7.708, 9.323], [2.229, 6.995, 5.299], [10.482, 0.218, 10.99], [9.071, 9.065, 6.44], [2.196, 9.582, 5.014], [2.098, 2.282, 12.885], [1.453, 8.596, 7.339], [3.56, 4.339, 5.396], [7.692, 7.663, 10.056], [3.37, 10.364, 7.224], [10.265, 8.186, 10.352], [4.518, 7.212, 8.121], [3.714, 2.834, 6.083], [4.762, 4.595, 15.086], [9.669, 9.121, 12.746], [2.165, 1.563, 14.352], [7.472, 4.036, 11.046], [2.029, 0.711, 19.1], [0.74, 0.947, 9.77], [4.042, 1.732, 10.995], [3.457, 1.497, 5.153], [0.257, 9.842, 20.96], [3.761, 2.068, 21.168], [5.594, 0.102, 15.804], [3.237, 3.758, 17.13], [5.507, 8.661, 19.3], [7.26, 0.596, 22.548], [5.389, 5.932, 19.011], [7.255, 9.842, 20.961], [7.242, 3.431, 17.591], [0.516, 6.182, 17.077], [2.092, 3.429, 19.342], [5.507, 7.003, 22.979], [7.301, 5.048, 18.904], [3.759, 0.595, 22.547], [9.156, 2.562, 17.396], [7.167, 9.8, 18.804], [1.92, 7.547, 17.416], [2.008, 8.434, 21.444], [9.008, 3.187, 21.464], [9.006, 4.561, 22.933], [2.009, 1.746, 22.984], [6.452, 9.081, 15.025], [5.508, 8.433, 21.444], [0.36, 9.951, 18.845], [1.836, 2.221, 17.647], [6.531, 4.108, 15.756], [5.435, 7.347, 17.394], [3.602, 4.867, 18.906], [3.712, 10.064, 18.815], [7.257, 5.853, 22.558], [3.757, 5.853, 22.558], [7.64, 1.216, 18.195], [9.007, 7.002, 22.979], [5.506, 9.807, 22.911], [0.614, 9.089, 17.053], [2.006, 4.561, 22.933], [5.509, 3.185, 21.465], [3.757, 8.632, 17.406], [6.947, 8.746, 17.118], [7.188, 2.707, 14.434], [0.257, 5.852, 22.557], [1.951, 8.66, 19.264], [3.756, 4.593, 20.979], [0.259, 0.596, 22.547], [10.474, 1.083, 17.692], [6.806, 5.764, 16.932], [2.047, 7.858, 15.078], [0.257, 4.594, 20.977], [5.508, 4.561, 22.932], [7.258, 4.595, 20.978], [8.928, 6.1, 18.985], [0.258, 2.071, 21.168], [9.011, 9.806, 22.912], [2.007, 7.002, 22.977], [2.052, 6.085, 19.08], [3.758, 7.316, 21.162], [0.257, 7.316, 21.16], [9.008, 8.432, 21.444], [8.585, 9.357, 14.829], [9.055, 3.51, 19.295], [2.01, 3.185, 21.464], [9.009, 1.745, 22.986], [7.258, 7.316, 21.161], [7.26, 2.071, 21.17], [0.316, 3.687, 17.406], [1.456, 2.316, 15.583], [0.167, 5.133, 18.841], [5.511, 1.745, 22.986], [2.009, 9.808, 22.912], [5.536, 3.258, 19.29], [9.013, 9.131, 19.256], [3.753, 9.841, 20.959], [3.611, 6.127, 16.967], [10.345, 10.347, 15.538], [2.789, 9.164, 13.6], [9.872, 4.426, 12.16], [10.36, 6.774, 14.435], [8.425, 2.626, 14.958], [5.468, 7.499, 15.389], [8.583, 9.204, 13.476], [5.426, 0.722, 18.796], [0.116, 4.905, 15.3], [2.162, 4.991, 14.922], [7.248, 9.097, 12.981], [9.094, 1.55, 15.453], [1.585, 0.06, 14.394], [0.14, 4.405, 13.249], [2.03, 4.556, 13.029], [8.559, 4.007, 12.249], [0.935, 7.339, 14.693]]}, "structure_after_r2SCAN": {"cell_angstrom": [10.5, 10.5, 28.0], "elements": "Si O O O O Si O Si O O O O O O O O Si O O O O Si Si O Si Si Si Si O O O O O O O O O Si O O O Si Si O O O Si O Si Si Si Si O O Si O O O O O O O Si Si O O Si Si O Si O O O O O O O Hf O O O O O O Hf Hf Hf Hf Hf Hf Hf O O Hf Hf Hf Hf Hf Hf Hf Hf Hf Hf O O O O O Hf O O O Hf O O Hf O O O O O O O O O O O O O Hf O O Hf O O O O O Hf O O O O O O Mg Mg B O B O B O Mg O O O O O Mg O B", "tags": "000001100110010111111111100010001000000110111110011101001001010011111110221112121112121112222121111112212212211121221112221222122211222211122112111111111111111111", "positions_angstrom": [[9.438, 1.567, 7.15], [3.667, 6.087, 7.309], [10.252, 8.343, 5.529], [7.912, 2.169, 7.302], [0.241, 3.894, 8.431], [4.473, 1.672, 15.873], [3.336, 1.331, 16.983], [0.986, 3.529, 7.057], [6.335, 0.138, 7.064], [6.702, 5.52, 11.23], [5.957, 0.181, 11.028], [3.45, 8.221, 8.832], [4.907, 9.695, 5.172], [1.566, 2.293, 10.233], [9.073, 8.654, 8.028], [2.978, 4.39, 11.279], [0.255, 9.238, 11.5], [6.491, 2.834, 11.221], [10.392, 4.9, 10.89], [5.369, 2.865, 16.589], [4.78, 9.701, 13.282], [6.364, 6.91, 10.474], [3.35, 5.305, 15.765], [1.655, 8.856, 12.118], [9.759, 4.76, 9.387], [6.342, 1.71, 7.419], [2.511, 9.424, 8.242], [1.383, 8.343, 5.733], [3.751, 2.056, 14.508], [2.467, 2.821, 7.18], [5.47, 8.047, 7.113], [5.261, 2.635, 6.603], [8.735, 4.287, 15.457], [9.355, 0.16, 6.369], [1.267, 4.969, 6.383], [10.402, 2.577, 6.294], [9.43, 6.233, 8.769], [3.481, 10.419, 5.584], [10.253, 1.352, 8.544], [1.858, 10.358, 9.331], [5.452, 6.505, 9.213], [2.72, 5.62, 6.063], [6.104, 2.602, 18.119], [8.298, 4.043, 9.632], [5.824, 1.803, 8.957], [5.553, 7.994, 11.383], [2.718, 2.839, 11.244], [7.583, 8.795, 5.784], [6.082, 9.27, 6.249], [5.562, 1.696, 10.535], [5.783, 9.447, 12.044], [9.15, 7.714, 9.317], [2.229, 6.995, 5.299], [10.514, 0.28, 10.98], [9.071, 9.065, 6.44], [2.196, 9.582, 5.014], [2.035, 2.599, 12.774], [1.453, 8.596, 7.339], [3.56, 4.339, 5.396], [7.716, 7.701, 10.076], [3.37, 10.364, 7.224], [10.299, 8.217, 10.315], [4.518, 7.212, 8.121], [3.714, 2.834, 6.083], [4.72, 5.049, 14.972], [9.597, 9.177, 12.644], [2.12, 1.916, 14.244], [7.475, 4.092, 11.044], [1.96, 1.192, 18.986], [0.771, 0.988, 9.748], [4.027, 1.9, 10.988], [3.457, 1.497, 5.153], [0.175, 10.359, 20.843], [3.679, 2.585, 21.052], [5.532, 0.528, 15.691], [3.161, 4.215, 17.008], [5.424, 9.162, 19.192], [7.178, 1.113, 22.432], [5.307, 6.411, 18.908], [7.174, 10.358, 20.845], [7.176, 3.892, 17.467], [0.464, 6.634, 16.96], [1.983, 3.934, 19.219], [5.426, 7.519, 22.863], [7.237, 5.514, 18.775], [3.677, 1.111, 22.431], [9.081, 3.021, 17.265], [7.088, 10.285, 18.693], [1.846, 8.018, 17.292], [1.926, 8.95, 21.328], [8.927, 3.703, 21.348], [8.924, 5.077, 22.817], [1.927, 2.263, 22.867], [6.426, 9.505, 14.942], [5.426, 8.949, 21.328], [0.281, 10.427, 18.73], [1.764, 2.674, 17.53], [6.481, 4.559, 15.626], [5.365, 7.806, 17.29], [3.518, 5.356, 18.78], [3.635, 10.531, 18.691], [7.175, 6.369, 22.442], [3.676, 6.37, 22.442], [7.564, 1.687, 18.085], [8.925, 7.518, 22.863], [5.425, 10.324, 22.795], [0.547, 9.577, 16.936], [1.924, 5.077, 22.816], [5.427, 3.701, 21.348], [3.686, 9.085, 17.294], [6.892, 9.204, 17.025], [7.085, 3.084, 14.363], [0.176, 6.369, 22.441], [1.875, 9.15, 19.151], [3.674, 5.109, 20.862], [0.177, 1.113, 22.431], [10.383, 1.573, 17.644], [6.732, 6.211, 16.838], [1.964, 8.222, 15.018], [0.175, 5.111, 20.861], [5.426, 5.078, 22.816], [7.176, 5.111, 20.862], [8.869, 6.561, 18.866], [0.176, 2.588, 21.052], [8.929, 10.322, 22.796], [1.925, 7.519, 22.861], [1.986, 6.579, 18.967], [3.676, 7.833, 21.046], [0.175, 7.832, 21.044], [8.926, 8.948, 21.328], [8.581, 9.745, 14.716], [8.994, 3.995, 19.167], [1.928, 3.702, 21.348], [8.927, 2.261, 22.87], [7.176, 7.832, 21.045], [7.178, 2.587, 21.053], [0.243, 4.15, 17.236], [1.39, 2.656, 15.476], [0.107, 5.591, 18.708], [5.429, 2.262, 22.87], [1.927, 10.324, 22.796], [5.48, 3.739, 19.173], [8.932, 9.62, 19.158], [3.671, 10.358, 20.843], [3.542, 6.577, 16.833], [10.304, 10.77, 15.372], [2.766, 9.461, 13.537], [9.873, 4.529, 12.135], [10.333, 7.076, 14.302], [8.349, 3.031, 14.832], [5.438, 7.932, 15.299], [8.554, 9.426, 13.393], [5.349, 1.204, 18.687], [0.103, 5.231, 15.188], [2.134, 5.386, 14.756], [7.212, 9.315, 12.927], [9.05, 1.972, 15.336], [1.57, 0.401, 14.267], [0.123, 4.634, 13.228], [2.001, 4.854, 12.845], [8.588, 4.036, 12.227], [0.89, 7.662, 14.575]]}, "run_times": ["melt and quench of 2 cells with the learned potential PET-MAD, 64 runs (162 atoms): 2,674 to 4,575 s each on 4 vCPUs (AMD EPYC, Intel Xeon).", "r²SCAN relaxation, 128 runs (162 atoms): 99 to 1,332 s each on 16 vCPUs (AMD EPYC, Intel Xeon).", "HSE06 single point, 4 runs (162 atoms): 365 to 832 s each on 16 vCPUs (AMD EPYC, Intel Xeon)."]}